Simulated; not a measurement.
{"formula": "PSe3Cl", "space_group": "P2_1", "property": "refractive index and optical absorption", "method": {"name": "r²SCAN+rVV10 by independent particles, moved to HSE06's gap, without excitons, local fields, phonons or spin–orbit coupling", "program": "dft", "known_error": "In our tests on 54 crystals with direct gaps over 1.2 eV, it missed the refractive index measured below the gap by 3% on average, while Abbe numbers were about a quarter too high, and absorption near the edge was often only half the measured."}, "notes": ["Local fields would lower the index and the absorption most for light polarised perpendicular to its chains.", "The onsets share the error of HSE06's gap. In our tests on 150 semiconductors to which it gave 1 to 4 eV, HSE06 missed the measured gap by 0.3 eV on average, and was up to about 1 eV too narrow in ionic ones.", "Coordinates of k are in the reciprocal axes of the conventional cell.", "The remaining notes are on the crystal's structure and ground state.", "The gap in r²SCAN+rVV10 is typically 20 to 30% too narrow, by our tests."], "values": {"refractive_index_at_long_wavelengths": 2.37, "electronic_permittivity": 5.62, "refractive_index_at_589_nm": 2.6, "refractive_index_at_589_nm_by_polarisation": {"at 18° from c": 2.23, "along b": 2.37, "at 27° from a": 3.11}, "birefringence_at_long_wavelengths": 0.651, "birefringence_at_589_nm": 0.878, "abbe_number": null, "onset_of_direct_absorption_at_1_per_μm_eV": 2.73, "onset_above_band_gap_eV": 0.17, "onset_of_direct_absorption_at_10_per_μm_eV": 3.01, "direct_absorption_at_589_nm_per_μm": 0, "efficiency_of_an_ideal_solar_cell_0.5_μm_thick_by_direct_absorption_percent": 8.1}, "structure": {"cell": {"a": 6.958, "b": 6.286, "c": 6.805, "beta": 99.37}, "sites": [["P", "2a", 0.2333, 0, 0.1871], ["Se", "2a", 0.1578, 0.8652, 0.8787], ["Se", "2a", 0.1843, 0.3533, 0.1996], ["Se", "2a", 0.4744, 0.4362, 0.7196], ["Cl", "2a", 0.0361, 0.8725, 0.3495]], "relaxed_in": "r²SCAN+rVV10", "starting_structure": "a calculated one from the Alexandria database"}, "ground_state": {"method": "r²SCAN+rVV10", "program": "dft", "energy_above_hull_meV_per_atom": 29, "magnetic_order": "none"}, "notes_on_the_results": {"notes": ["Every transition is moved up by 0.61 eV, which makes the least direct gap 2.65 eV, as in HSE06. The band gap in HSE06 is 2.56 eV, and without phonons nothing is absorbed between the two.", "The transition across r²SCAN+rVV10's least direct gap, at the zone-boundary point k = (0.5, 0, 0), is weak: its Kane energy 2|p|²/m is 0.49 eV, as a mean over polarisations. The first transition at that point whose mean Kane energy is 1 eV or more lies 0.16 eV higher.", "Some polarisation reaches 1 per μm at 2.66 eV, and at 2.78 eV all of them do, a spread of 0.12 eV. The first polarisation lies along b and the last at 36° from a, 90° apart.", "Up to 10 eV, the mean ε₂, smoothed by 0.1 eV, has peaks of 7.9 at 3.7 eV, 5.8 at 5.2 eV, 5.1 at 6.0 eV and 6.5 at 9.1 eV.", "The mean index rises by 0.2679 from 656 to 486 nm, for an Abbe number of 6.0, which doesn't count, since the crystal absorbs at or near those wavelengths.", "Sunlight (AM1.5G) offers 5.5 mA/cm² above the band gap of 2.56 eV, of which a film 500 nm thick on a mirror, with no reflection at its front, absorbs 3.9 by direct transitions. With only the radiative loss of a perfect absorber with that gap, a film's efficiency would be 8.1%."]}, "run_times": {"this_property": ["HSE06 single point with band energies (10 atoms, 36 k-points, bands at 7 k-points): 35 s on 16 vCPUs (Intel Xeon).", "r²SCAN+rVV10 single point with independent-particle optics (10 atoms, 60 k-points, 30-point k-mesh for the optics, 113 bands, k·p interpolation between the k-points): 71 s on 4 vCPUs (Intel Xeon).", "r²SCAN+rVV10 single point with independent-particle optics (10 atoms, 60 k-points, 1 k-point for the optics, 20 empty bands): 71 s on 4 vCPUs (Intel Xeon).", "Together these used 19 vCPU-minutes."]}}